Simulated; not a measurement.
{"formula": "Zn3Co3(AsO4)4", "space_group": "P2_1/c", "property": "relaxed structure and formation energy", "method": {"name": "r²SCAN+U (U = 2.3 eV on Co)", "program": "dft", "known_error": "On oxides and halides with a U in our tests, it missed measured formation enthalpies by 0.03 eV per atom and volumes by 1% on average. Its competing phases and elements may have used any of our builds. Put on one zero, their energies agreed within 0.13 meV per atom in nine of ten, but about one magnetic run in fifty ended in another state."}, "notes": ["A learned potential took the relaxation's first steps, and DFT finished it. No distortion of lower symmetry was looked for, except any that an order of spins or orbitals brings, so the crystal may be unstable against one.", "The hull is built from a list of measured and predicted phases of these elements, in the same method. Most of those were relaxed by a learned potential and then loosely by DFT, which in a few left the potential's cell as it was.", "The energies of the metals with a U, and of O₂, F₂ and Cl₂, each have a shift that is fitted to measured formation enthalpies.", "A label such as Zn1 counts that element's sites, in the structure's order.", "The formation energy is relative to hcp Zn, Co's fitted energy, black As (not its usual form) and O₂'s fitted energy.", "Its gap is called direct or indirect in the zone of the magnetic cell, which is twice as large as the crystal's primitive cell and folds its bands.", "In our tests on oxides, the gap in r²SCAN with a U missed measured ones by 0.5 eV on average, and was about as often too wide as too narrow.", "r²SCAN+U can choose the wrong magnetic order, or give one to a crystal that really has none."], "caution": "Some of these results are doubtful; see the notes after them.", "structure": {"cell": {"a": 8.401, "b": 5.209, "c": 15.549, "beta": 109.73}, "sites": [["Zn", "2a", 0, 0, 0], ["Zn", "4e", 0.2755, 0.0784, 0.2741], ["Co", "2d", 0.5, 0, 0.5], ["Co", "4e", 0.2246, 0.534, 0.3795], ["As", "4e", 0.0376, -0.0058, 0.6454], ["As", "4e", 0.4189, 0.53, 0.6062], ["O", "4e", 0.0066, 0.6737, 0.6256], ["O", "4e", 0.0934, 0.1712, 0.5715], ["O", "4e", 0.1487, 0.598, 0.8436], ["O", "4e", 0.1895, 0.0632, 0.7483], ["O", "4e", 0.2503, 0.5932, 0.5124], ["O", "4e", 0.3887, 0.5855, 0.704], ["O", "4e", 0.426, 0.2498, 0.8967], ["O", "4e", 0.4755, 0.7599, 0.9024]], "relaxed_in": "r²SCAN+U (U = 2.3 eV on Co)", "before_relaxation": {"source": "a calculated one from the Materials Project", "space_group": "P2_1/c", "cell": {"a": 8.596, "b": 5.212, "c": 15.942, "beta": 110.89}, "sites": [["Zn", "2a", 0, 0, 0], ["Zn", "4e", 0.2992, 0.0513, 0.2824], ["Co", "2d", 0.5, 0, 0.5], ["Co", "4e", 0.208, 0.5086, 0.3744], ["As", "4e", 0.0365, 0.0097, 0.6466], ["As", "4e", 0.4157, 0.5087, 0.604], ["O", "4e", 0.0141, 0.6809, 0.6303], ["O", "4e", 0.0928, 0.1763, 0.5712], ["O", "4e", 0.1541, 0.6132, 0.8472], ["O", "4e", 0.1889, 0.0901, 0.75], ["O", "4e", 0.2469, 0.5722, 0.5085], ["O", "4e", 0.3934, 0.5987, 0.7008], ["O", "4e", 0.4272, 0.2207, 0.9053], ["O", "4e", 0.4906, 0.7149, 0.895]]}}, "values": {"formation_energy_eV_per_atom": -1.492, "energy_above_hull_meV_per_atom": 37, "band_gap_eV": 2.76, "gap_is_direct": true, "least_direct_gap_eV": 2.76, "density_g_per_cm3": 4.81, "volume_Å3_per_atom": 12.32, "magnetic_order": "antiferromagnetic", "kind_of_order_is_decided_in_this_method": true, "net_moment_μB_per_formula_unit": 0.0, "dimensions_of_bonding": 3, "is_polar": false, "nearest_neighbours_Å": {"As–O": 1.65, "Zn–O": 1.88, "Co–O": 1.99}, "neighbours": {"Zn1": "6 O (2 at 2.05, 2 at 2.10 and 2 at 2.14 Å) [ZnO₆ octahedron, angles 84 to 96°]", "Zn2": "4 O at 1.88 to 2.10 Å [ZnO₄, with angles of 81 to 125°; 1 more O at 2.76 Å]", "Co1": "4 O (2 at 1.99 and 2 at 2.00 Å) [CoO₄ square, angles 85 to 95°]", "Co2": "6 O at 2.02 to 2.28 Å [CoO₆ octahedron, uneven bonds, angles 70 to 108°]", "As1 and As2": "4 O at 1.65 to 1.75 Å [AsO₄ tetrahedron, angles 97 to 119°]", "O1, O3, O4 and O5": "1 As at 1.69 to 1.72 Å, 1 Zn at 1.98 to 2.14 Å and 1 Co at 2.02 to 2.20 Å", "O2 and O6": "1 As at 1.65 to 1.66 Å and 1 Zn at 1.88 to 2.05 Å (As–O–Zn 134 to 136°)", "O7": "1 As at 1.75 Å, 2 Co at 2.00 and 2.19 Å and 1 Zn at 2.10 Å", "O8": "1 As at 1.69 Å and 2 Co at 1.99 and 2.28 Å"}, "shortest_distances_of_other_pairs_Å": {"Zn–Co": 3.0, "Co–Co": 3.44}, "lowest_mixture_of_other_formulas": [{"formula": "Co3(AsO4)2", "space_group": "P2_1/c", "share_of_atoms": 0.5, "formation_energy_eV_per_atom": -1.437, "structure_is_from": "the Materials Project"}, {"formula": "Zn3(AsO4)2", "space_group": "P2_1/c", "share_of_atoms": 0.5, "formation_energy_eV_per_atom": -1.62, "structure_is_from": "the Materials Project"}], "energy_above_that_mixture_meV_per_atom": 37}, "notes_on_the_results": {"notes": ["Through its 6 O, Zn1 shares edges with 2 Co, and corners with 6 As. Through its 4 O, Zn2 shares an edge with 1 Co, and corners with 2 Co and 4 As. Through its 4 O, Co1 shares corners with 2 Zn, 4 Co (Co–O–Co 107 to 124°) and 4 As. Through its 6 O, Co2 shares edges with 2 Zn and 1 As, and corners with 1 Zn, 2 Co (Co–O–Co 107 to 124°) and 4 As. Through its 4 O, As1 shares corners with 4 Zn and 3 Co. Through its 4 O, As2 shares an edge with 1 Co, and corners with 3 Zn and 3 Co.", "No other structure of this formula was found to lie lower.", "Occupations of the d shells' natural orbitals, out of 1 for each spin, with U = 2.3 eV on Co: Co1, majority 1.00 × 3, 0.99, 0.98 and minority 1.00, 0.98, 0.18, 0.05, 0.03; Co2, majority 1.00 × 3, 0.99 × 2 and minority 1.00, 0.99, 0.12, 0.09, 0.04.", "The electrons with a U may settle in several states, and this is the lowest that a search found in this cell."]}, "run_times": {"relaxation_and_ground_state": ["The learned potential PET-OMat, first guess at the structure, which DFT may not use (52 atoms): 22 s on 4 vCPUs (AMD EPYC).", "r²SCAN+U single point, 21 runs: from 20 s (52 atoms, 12 k-points, light settings) to 7.5 min (52 atoms, 60 k-points, spin-polarised) on 4 vCPUs, summing to 51 min.", "r²SCAN+U single point, 11 runs (spin-polarised): from 19 s (52 atoms, 12 k-points, light settings) to 4.4 min (104 atoms, 36 k-points) on 16 vCPUs, summing to 14 min.", "r²SCAN+U single point, 2 runs (spin-polarised): 5 s (104 atoms, 8 k-points, light settings) and 7 s (52 atoms, 72 k-points) on one H100 GPU.", "r²SCAN+U search for the lowest filling of the orbitals, 2 runs (spin-polarised, light settings): 4.8 min (52 atoms, 6 k-points) and 17 min (104 atoms, 4 k-points) on 16 vCPUs (AMD EPYC).", "r²SCAN+U relaxation (52 atoms, 18 k-points, spin-polarised, 9 steps): 2.0 min on 16 vCPUs (AMD EPYC).", "r²SCAN+U single point with band energies (104 atoms, 36 k-points, bands at 28 k-points, spin-polarised): 12 min on 16 vCPUs (AMD EPYC).", "r²SCAN+U single point with band energies, 2 runs (104 atoms, 36 k-points, spin-polarised): 9 s (bands at 8 k-points) and 13 s (bands at 26 k-points) on one H100 GPU.", "Together these used 17 vCPU-hours and 33 s of an H100."]}}